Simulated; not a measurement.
{"step": "Al(C2H5)3* + ScCp2Cl* → Al(C2H5)3Cl* + ScCp2*", "abbreviations": {"Cp": "cyclopentadienyl, C5H5"}, "face": "Al₃Sc(111)", "about": "Part of a network of reactions for the thermal atomic layer deposition of Al3Sc on itself. The slab was cut from the crystal at rev-vdW-DF2's lattice (a = 4.094 Å), and is 7.3 Å thick, with its lowest 50% of atoms held and Al and Sc outermost. In rev-vdW-DF2 it had the lowest surface energy of 9 endings of 5 low-index faces that aren't polar, each in its smallest cell, at chemical potentials midway between those of the film's equilibria with its two neighbouring solids. In rev-vdW-DF2's tests of this slab with Cl, CO and an adatom, a finer k-mesh than the energies' moved an energy of adsorption by up to 0.03 eV (2.3%), a wider cell (where the site was the same) by 0.04 eV (2.8%), and more held layers by 0.11 eV (7.6%), where the percentages are of those energies' mean size.", "method": "Plane-wave PAW DFT in our DFT code. rev-vdW-DF2 made the structures and vibrations, from starts that learned potentials proposed, and r²SCAN+rVV10, optB88-vdW and RPBE are single points on those structures. optB88-vdW is close kin to rev-vdW-DF2, so their agreement shows little, and RPBE has no dispersion, so it binds large fragments too weakly. A star marks what is adsorbed. Each fragment is alone in its cell on a clean face, where a film that grows is crowded and rough. Energies are electronic, with no zero-point energy unless they say so. The slab is Al84Sc28, with its lowest 56 atoms held, in a cell of 2.03 nm² by 27.5 Å, with a dipole correction. Its k-mesh is 2×2 shifted for structures and 2×2 shifted for energies, which are extrapolated from a Gaussian smearing of 0.2 eV. Each energy had a search for lower electronic states. rev-vdW-DF2's also tested for a magnet, and the other methods have spin only where it found one. Wavenumbers are with the slab held still, so by the reduced mass the stretch of a bond to one of its atoms is too low, by up to about half where that atom is much the lighter. Reactants and products are each at their lowest found, and apart, from runs that aren't among those timed here. For a metal complex that any cycle doses, a whole silane, H2, O2, O3 and N2O, that is only among the forms in which it lands from the gas. Atoms count as bonded within 1.22 times the sum of their covalent radii plus 0.1 Å, and hollows of different stacking aren't told apart.", "search": "The learned potential PET-MAD began 36 scans and 80 guesses with the bonds half made, and refined the lowest, which it also tried at 24 other places. Another learned potential climbed from 32 copies of the lowest tops. DFT tried 3 of the lowest paths, and a lower one may exist. Moves between sites and conformers are taken to be faster than the step. One calculator jumped between all these structures, which is the likely cause of any warning on its trajectory's energy.", "known_errors": ["Against 15 barriers of small molecules on Ru, Rh, Ir and NiAl, derived from measurements (three are those of functionals that match molecular beams, one of them RPBE), the mean absolute error was 0.41 eV (46% of the mean size) in rev-vdW-DF2, 0.50 (55%) in r²SCAN+rVV10, 0.35 (39%) in optB88-vdW and 0.16 (18%) in RPBE. On average rev-vdW-DF2 put the 7 from the gas 0.56 eV (77%) too low, the 5 splittings on the surface 0.29 eV (31%) too low and the 3 recombinations 0.28 eV (22%) too high. In rev-vdW-DF2, 29 differences between them of over 0.2 eV (0.87 on average) were 58% off, and 86% had the right sign. So rev-vdW-DF2 missed our pass mark (0.2 eV and 25%, with differences under 50% off and 85% right in sign). RPBE met it. Trends between faces are barely tested. No measured case had a halogen, a precursor or a large ligand, or was on Mo or a silicide.", "In all 26 whole reactions that were checked against tabulated enthalpies (of metal halides, carbonyls and RuO₄), all four methods put the way from the gaseous precursor to the film too far uphill, by a mean 1.6 to 1.9 eV a molecule (47% to 57% of the mean size). Their spread doesn't show this error, and how it's shared among the steps is unknown.", "A random 162 steps were searched again on PET-MAD alone, about three times as hard and from another seed. In rev-vdW-DF2 its top was over 0.1 eV lower (about 14% of a typical barrier) in 24, and that much higher in 11. Only 10 of the lower ones were converged saddles that lead to the products, and those were at most 0.5 eV lower.", "As a test of the program alone, VASP made r²SCAN+rVV10 single points on the same structures for 1099 steps of smaller fragments without spin. Its barriers differed from our DFT code's by a mean 0.004 eV (0.6% of their mean size), and by at most 0.03."], "outcome": "The top is a saddle that was converged on DFT's forces, with a negative curvature along its mode. DFT relaxations from its two sides gave the structures before and after it. Those could stop at 0.05 eV/Å, so either may be a shelf and no true minimum.", "top_above_the_reactants_eV": {"rev-vdW-DF2": 0.8, "r²SCAN+rVV10": 0.87, "optB88-vdW": 0.73, "RPBE": 0.81, "range": "0.14 eV, 17% of their mean size (0.14 eV without RPBE)"}, "reaction_energy_eV": {"rev-vdW-DF2": 0.46, "r²SCAN+rVV10": 0.51, "optB88-vdW": 0.51, "RPBE": 0.65, "range": "0.19 eV, 36% of their mean size (0.05 eV without RPBE)", "signs": "agree"}, "rates": {"about": "By transition-state theory, at kT/h over the highest in free energy of the top and the two sides, with no tunnelling, diffusion or count of equivalent paths. Where two fragments meet, a constant is per site, and is to be multiplied by both coverages. The adsorbate's atoms vibrate harmonically on a rigid slab, with imaginary modes and those under 50 cm⁻¹ raised to that, which understates the entropy of what is loosely bound.", "°C": [200, 300, 400], "forward": {"rev-vdW-DF2_zero_point_change_to_the_top_eV": 0.0, "rev-vdW-DF2_prefactor_over_the_top_at_300_°C_per_s": "1.2e+13", "log10_rate_constant_per_s": {"rev-vdW-DF2": [4.6, 6.1, 7.1], "r²SCAN+rVV10": [3.9, 5.5, 6.6], "optB88-vdW": [5.3, 6.7, 7.7], "RPBE": [4.4, 6.0, 7.0], "range": [1.4, 1.2, 1.1], "range_without_RPBE": [1.4, 1.2, 1.1]}}, "backward": {"rev-vdW-DF2_zero_point_change_to_the_top_eV": 0.01, "rev-vdW-DF2_prefactor_over_the_top_at_300_°C_per_s": "6.2e+12", "log10_rate_constant_per_s": {"rev-vdW-DF2": [9.0, 9.7, 10.2], "r²SCAN+rVV10": [8.8, 9.5, 10.0], "optB88-vdW": [10.3, 10.7, 11.0], "RPBE": [10.9, 11.2, 11.5], "range": [2.1, 1.7, 1.5], "range_without_RPBE": [1.5, 1.2, 1.0]}}}, "in_rev-vdW-DF2": {"apart": {"Al(C2H5)3*": "Al to 2 Al and 1 Sc; C to 1 Sc; H to 1 Sc", "ScCp2Cl*": "Cl to 1 Sc", "Al(C2H5)3Cl*": "C to 1 Sc; H to 1 Sc; Cl to 1 Al and 1 Sc", "ScCp2*": "Sc to 3 Al and 1 Sc; C to 1 Sc (×5)"}, "along_the_path": {"before": {"eV_against_the_top_on_the_structures_mesh": -0.7, "parting_Sc23–Cl44_Å": 2.53, "forming_Al1–Cl44_Å": 3.77, "bonded": "Al to 1 Al and 1 Sc; C to 1 Sc; H to 1 Sc (×2); Cl to 1 Sc"}, "top": {"eV_against_the_top_on_the_structures_mesh": 0.0, "parting_Sc23–Cl44_Å": 3.33, "forming_Al1–Cl44_Å": 2.65, "bonded": "Sc to 1 Al; Cl to 1 Al and 1 Sc"}, "after": {"eV_against_the_top_on_the_structures_mesh": -0.19, "parting_Sc23–Cl44_Å": 5.0, "forming_Al1–Cl44_Å": 2.55, "bonded": "C to 1 Sc (×2); Sc to 2 Al and 1 Sc; H to 1 Sc; Cl to 1 Sc"}}, "at_the_top": {"bonds_to_the_slab_Å": {"Sc23–Al(s)": [3.15], "Cl44–Sc(s)": [2.65], "Cl44–Al(s)": [2.77]}, "own_bonds_Å": {"Al1–C2": 2.03, "C2–C5": 1.54, "Al1–C9": 1.99, "C9–C12": 1.54, "Al1–C16": 1.99, "C16–C19": 1.54, "Sc23–C24": 2.52, "Sc23–C26": 2.48, "C24–C26": 1.42, "Sc23–C28": 2.45, "C26–C28": 1.42, "Sc23–C30": 2.49, "C28–C30": 1.42, "Sc23–C32": 2.52, "C24–C32": 1.42, "C30–C32": 1.41, "Sc23–C34": 2.49, "Sc23–C36": 2.5, "C34–C36": 1.41, "Sc23–C38": 2.51, "C36–C38": 1.42, "Sc23–C40": 2.49, "C38–C40": 1.42, "Sc23–C42": 2.47, "C34–C42": 1.42, "C40–C42": 1.42, "Al1–Cl44": 2.65}, "bader_charge_e": -0.52, "bader_charges_e": {"Al1": 2.24, "C2": -0.66, "C5": 0.02, "C9": -0.64, "C12": 0.03, "C16": -0.65, "C19": 0.03, "Sc23": 1.62, "C24": -0.2, "C26": -0.15, "C28": -0.16, "C30": -0.12, "C32": -0.15, "C34": -0.12, "C36": -0.15, "C38": -0.18, "C40": -0.16, "C42": -0.16, "Cl44": -0.83}, "work_function_eV": {"clean": 4.43, "with_it": 4.04}, "d_band_centre_of_the_bonded_atoms_when_clean_eV": 1.96, "largest_move_of_a_slab_atom_Å": 0.28, "wavenumbers_cm-1": "42i 28 37 39 41 49 54 61 65 70 72 73 76 84 88 97 99 114 120 124 129 144 178 187 193 207 219 227 238 241 247 276 284 321 323 365 474 546 589 590 593 596 599 610 624 709 742 764 771 789 793 801 823 828 829 831 855 856 880 886 891 894 899 901 930 933 964 971 977 980 999 1008 1013 1037 1046 1056 1059 1094 1125 1127 1170 1172 1180 1210 1215 1229 1244 1350 1352 1353 1357 1359 1363 1363 1385 1390 1393 1418 1420 1422 1431 1435 1439 1440 1446 1453 1457 2757 2806 2879 2891 2902 2904 2907 2919 2923 2933 2953 2953 2958 2964 2966 2985 3094 3103 3116 3125 3128 3131 3135 3150 3158", "structure_Å": "Al1 0.00 0.00 3.63; C2 -1.34 1.20 2.69; H3 -1.97 0.58 2.00; H4 -0.75 1.94 2.09; C5 -2.24 1.93 3.70; H6 -2.80 1.21 4.32; H7 -1.65 2.56 4.38; H8 -2.98 2.59 3.21; C9 -0.87 -1.30 4.85; H10 -0.10 -1.98 5.25; H11 -1.25 -0.75 5.73; C12 -2.02 -2.11 4.22; H13 -2.48 -2.82 4.92; H14 -1.67 -2.69 3.35; H15 -2.83 -1.45 3.85; C16 1.75 0.86 3.99; H17 2.23 0.39 4.87; H18 2.43 0.64 3.14; C19 1.68 2.38 4.19; H20 2.66 2.84 4.38; H21 1.03 2.65 5.04; H22 1.26 2.89 3.30; Sc23 2.41 -4.89 3.05; C24 0.69 -6.72 2.82; H25 0.36 -7.32 1.97; C26 0.03 -5.55 3.28; H27 -0.74 -4.99 2.74; C28 0.52 -5.25 4.57; H29 0.21 -4.41 5.20; C30 1.48 -6.25 4.92; H31 2.02 -6.31 5.85; C32 1.60 -7.14 3.83; H33 2.24 -8.01 3.78; C34 3.55 -4.15 5.14; H35 3.03 -4.25 6.09; C36 3.50 -3.02 4.30; H37 2.95 -2.10 4.49; C38 4.32 -3.27 3.17; H39 4.55 -2.56 2.38; C40 4.87 -4.58 3.31; H41 5.55 -5.07 2.62; C42 4.37 -5.13 4.52; H43 4.61 -6.11 4.91; Cl44 0.99 -2.00 2.19; Al(s) 1.97 -4.64 -0.06; Sc(s) 2.44 -1.77 -0.02; Al(s) -0.35 -2.80 -0.10"}}, "notes": ["ScCp2Cl* is taken as it lands from the gas, with no full bond from its Sc to the slab. A form with one may be much lower, and may be the one in which it lands on another face.", "Whatever has over nine atoms other than H is in a wider cell than the rest. Each energy is taken against its own cell's clean slab."], "run_times": ["a search for a fragment's poses with the learned potential PET-MAD (134 atoms): 2,433 s on 16 vCPUs (Intel Xeon).", "a search for a step's saddles with the learned potential PET-MAD (156 atoms): 10,727 s on 16 vCPUs (Intel Xeon).", "rev-vdW-DF2 search for a saddle and its ends in our DFT code, with the learned potential PET-MAD choosing the steps, 2 runs (156 atoms): 1,471 to 6,950 s each on 16 vCPUs (AMD EPYC, Intel Xeon).", "rev-vdW-DF2 relaxation of a slab in our DFT code (112 atoms): 53 s on 16 vCPUs (AMD EPYC).", "rev-vdW-DF2 single point on a slab in our DFT code, with a search for lower electronic states, 3 runs (112 to 156 atoms): 47 to 405 s each on 16 vCPUs (AMD EPYC).", "r²SCAN+rVV10 single point on a slab in our DFT code, with a search for lower electronic states, 2 runs (112 to 156 atoms): 152 to 153 s each on 16 vCPUs (AMD EPYC).", "optB88-vdW single point on a slab in our DFT code, with a search for lower electronic states, 2 runs (112 to 156 atoms): 37 to 70 s each on 16 vCPUs (AMD EPYC).", "RPBE single point on a slab in our DFT code, with a search for lower electronic states, 2 runs (112 to 156 atoms): 37 to 44 s each on 16 vCPUs (AMD EPYC).", "searches for saddles and their ends with a learned potential, and not DFT (156 atoms): 22 s on one shared H100.", "rev-vdW-DF2 relaxation of a held top in our DFT code, with the learned potential PET-MAD choosing the steps (156 atoms): 108 s on 16 vCPUs (AMD EPYC).", "rev-vdW-DF2 force constants of an adsorbate by finite differences in our DFT code, 8 runs (156 atoms): 827 to 1,330 s each on 16 vCPUs (AMD EPYC, Intel Xeon)."]}